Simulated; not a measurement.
{"formula": "Mn3TeS8", "space_group": "R-3m", "property": "one free layer's structure and bands, and the energy to peel it off the crystal", "method": {"name": "r²SCAN+rVV10, with HSE06 for the gap that is marked so", "program": "dft", "known_error": "Layers with moments or a Hubbard U are all but untested against measurement, and in our tests of r²SCAN+rVV10 on others its exfoliation energies lay within the wide scatter of measurements for three crystals and 35% under the one measurement for a fourth, the gaps of 11 monolayers were on average a fifth narrower than tunnelling spectra give on a substrate (which itself narrows them), and the ionisation energies of three dichalcogenides were within 0.15 eV of the usual values on a substrate, so that with the narrow gaps their affinities came out 0.4 to 0.6 eV too large, while wide-gap BN's ionisation energy was 1.5 eV too small. Those tests were all without HSE06."}, "notes": ["Those differ slightly, which adds to the error of any difference between the runs, and can by itself fail a check.", "The layer's other figures leave out spin–orbit coupling.", "The free layer keeps the order of spins that it has within the crystal, and no other was tried.", "The shortest contact between the crystal's layers is S–S.", "The layer was relaxed with about 14 Å of vacuum between its images, keeping its symmetry, and wasn't tested for distortions or unstable vibrations. Its cell is converged to about 0.3% by its stress, with any steps made between relaxations in fixed cells.", "The space group and the ground state are the bulk crystal's, as are the sizes of the errors in the later notes, though their warnings about the method hold for the layer too.", "The remaining notes are on the crystal's structure and ground state.", "Without a U, r²SCAN+rVV10 can turn an insulating sulfide or selenide with moments into a metal, as r²SCAN did GaV₄S₈ in our tests, though most such metals had no gap in HSE06 either.", "r²SCAN+rVV10 can give a metal moments that are too large, or that the real one lacks, and can choose the wrong order."], "caution": "Some of these results are doubtful; see the notes after them.", "values": {"exfoliation_energy_meV_per_Å2": 19.3, "exfoliation_energy_meV_per_atom": 67, "exfoliation_energy_from_a_better_stacking_meV_per_Å2": 20.3, "layer_band_gap_eV": 0.09, "layer_gap_is_direct": null, "layer_least_direct_gap_within_one_spin_eV": 0.19, "layer_least_direct_gap_at": "M", "layer_band_gap_hse06_eV": 0.22, "layer_band_gap_with_spin_orbit_eV": 0.08, "layer_ionisation_energy_eV": 5.53, "layer_electron_affinity_eV": 5.44, "layer_magnetic_order": "ferromagnetic", "layer_net_moment_μB_per_formula_unit": 9.0, "layer_thickness_between_outermost_nuclei_Å": 2.76, "layer_strain_when_freed_percent": -0.3, "layer_spacing_in_the_crystal_Å": 5.76, "shortest_contact_between_layers_Å": 3.53}, "structure": {"free_layer": {"layer_group_in_its_standard_setting": "p-3m1", "cell": {"a": 6.91, "b": 6.91, "gamma": 120.0}, "columns": ["element", "x", "y", "height_Å", "moment_within_its_sphere_μB"], "atoms": [["Mn", 0.0, 0.5, 0.0, 3.07], ["Mn", 0.5, 0.0, 0.0, 3.07], ["Mn", 0.5, 0.5, 0.0, 3.07], ["Te", 0.0, 0.0, 0.0, 0.03], ["S", 0.361, 0.1805, -1.378, -0.08], ["S", 0.8195, 0.1805, -1.378, -0.08], ["S", 0.8195, 0.639, -1.378, -0.08], ["S", 0.3333, 0.6667, -1.3, -0.11], ["S", 0.6667, 0.3333, 1.3, -0.11], ["S", 0.1805, 0.361, 1.378, -0.08], ["S", 0.1805, 0.8195, 1.378, -0.08], ["S", 0.639, 0.8195, 1.378, -0.08]], "relaxed_in": "r²SCAN+rVV10"}, "bulk_crystal": {"cell": {"a": 6.928, "c": 17.266}, "sites": [["Mn", "9d", 0.5, 0, 0.5], ["Te", "3b", 0, 0, 0.5], ["S", "6c", 0, 0, 0.2423], ["S", "18h", 0.1536, 0.8464, 0.0872]], "relaxed_in": "r²SCAN+rVV10", "starting_structure": "a calculated one from the Alexandria database"}}, "ground_state": {"method": "r²SCAN+rVV10", "program": "dft", "energy_above_hull_meV_per_atom": 59, "magnetic_order": "ferromagnetic"}, "notes_on_the_results": {"notes": ["By an estimate from runs of rigid layers, the crystal would gain 1.1 meV/Å² by sliding its layers to another stacking.", "The layer's gap comes out indirect, with its valence top at K and its conduction bottom at M, but by under 0.1 eV, too little for the method to settle.", "In HSE06, by the DFT code, at the same positions and without spin–orbit coupling, the layer's gap is 0.22 eV. The crystal's gap in HSE06 is zero.", "In the DFT code's r²SCAN+rVV10, the layer's gap is 0.08 eV with spin–orbit coupling and 0.09 eV without. The gaps alone don't show whether it has inverted the bands. The run with the coupling was started with the spins along the layer's normal.", "r²SCAN can give a metal moments that the real one lacks, so the layer's may be false, and so may the gap that it has with them.", "The remaining notes are on the crystal's structure and ground state.", "The crystal's relaxation began in space group C2/m with 12 atoms in the primitive cell, and ended within 0.03 Å of the higher symmetry of space group R-3m."]}, "run_times": {"this_property": ["r²SCAN+rVV10 single point, 9 runs (12 atoms, spin-polarised): from 19 s (64 k-points, cell with vacuum) to 79 s (768 k-points) on 16 vCPUs (AMD EPYC), summing to 9.1 min.", "r²SCAN+rVV10 single point (12 atoms, 25 k-points, spin-polarised, cell with vacuum): 21 s on 4 vCPUs (AMD EPYC).", "r²SCAN+rVV10 relaxation in a fixed cell, 3 runs (12 atoms, 64 k-points, spin-polarised, cell with vacuum): from 12 s to 15 s (both of those: 4 steps) on 16 vCPUs (AMD EPYC), summing to 40 s.", "r²SCAN+rVV10 single point with band energies, 7 runs (12 atoms, spin-polarised, cell with vacuum): from 14 s (25 k-points, bands at 11 k-points) to 37 s (25 k-points, bands at 53 k-points) on 16 vCPUs (AMD EPYC), summing to 2.6 min.", "HSE06 single point with band energies, 2 runs (12 atoms, 9 k-points, bands at 5 k-points, spin-polarised, cell with vacuum): 58 to 69 s each on 16 vCPUs (AMD EPYC).", "PBEsol+U single point, 12 runs (12 atoms, spin-polarised): from 9 s (16 k-points) to 16 s (9 k-points, cell with vacuum) on 4 vCPUs (AMD EPYC), summing to 2.5 min.", "PBEsol+U search for the lowest filling of the orbitals, 2 runs (12 atoms, spin-polarised, light settings): 9 s (9 k-points, cell with vacuum) and 86 s (16 k-points) on 4 vCPUs (AMD EPYC).", "HSE06 single point with band energies, 3 runs (12 atoms, spin-polarised): from 3.6 min (4×4×4 k-mesh, bands at 3 k-points) to 6.5 min (9 k-points, bands at 5 k-points, cell with vacuum) on 16 vCPUs (AMD EPYC), summing to 14 min.", "r²SCAN+rVV10+SOC single point with band energies, 2 runs (12 atoms, 36 k-points, cell with vacuum): 2.0 min (bands at 15 k-points) and 3.3 min (with a search for the band edges over many further k-points) on 16 vCPUs (AMD EPYC).", "Together these used 9.4 vCPU-hours."]}}